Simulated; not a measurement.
{"formula": "FeAsS", "space_group": "Pmn2_1", "property": "band gap", "method": {"name": "HSE06, without phonons or spin–orbit coupling", "program": "dft", "known_error": "In our tests HSE06 left no gap in two magnets that are measured to have one of about 1 eV or more."}, "notes": ["The calculation keeps the crystal's symmetry, so it could miss a gap that needs orbitals or charges to order, or atoms to pair.", "The remaining notes are on the crystal's structure and ground state.", "r²SCAN can give a metal moments that are too large, or that the real one lacks, and can choose the wrong order."], "caution": "The crystal's structure or ground state is in some doubt; see the notes after the results.", "values": {"band_gap_eV": 0.0}, "measured": ["Measured on FeAsS (P21/c): band gap 0.78 eV."], "structure": {"cell": {"a": 3.235, "b": 5.696, "c": 4.794}, "sites": [["Fe", "2a", 0, 0.2365, 0], ["As", "2a", 0, 0.6174, 0.1851], ["S", "2a", 0, 0.8789, 0.807]], "relaxed_in": "r²SCAN", "starting_structure": "a calculated one from the Open Quantum Materials Database"}, "ground_state": {"method": "r²SCAN", "program": "dft", "energy_above_hull_meV_per_atom": 15, "band_gap_eV": 0.0, "magnetic_order": "antiferromagnetic"}, "notes_on_the_results": {"notes": ["The valence and conduction bands overlap, by at least 0.33 eV.", "The remaining notes are on the crystal's structure and ground state.", "Another structure of this formula, a measured one (COD 9016639) in space group P2_1/c, lies 10 meV per atom below the crystal."]}, "run_times": {"this_property": ["HSE06 single point with band energies, 2 runs (6 atoms, 250 k-points, spin-polarised): 9.0 min (bands at 8 k-points) and 14 min (bands at 7 k-points) on 16 vCPUs (Intel Xeon).", "PBEsol+U single point, 6 runs (6 atoms, 45 k-points, spin-polarised): 9 to 15 s each on 4 vCPUs (Intel Xeon), summing to 74 s.", "PBEsol+U search for the lowest filling of the orbitals (6 atoms, 45 k-points, spin-polarised, light settings): 77 s on 4 vCPUs (Intel Xeon).", "Together these used 6.4 vCPU-hours."]}}